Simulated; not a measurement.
{"formula": "BiSe2", "space_group": "C2/m", "property": "point defect", "of": {"defect": "N on Se's site", "site": ["Se", "4i", 0.3903, 0, 0.9299]}, "method": {"name": "r²SCAN+rVV10 supercell at one k-point, searched from several starting structures in PBEsol, corrected for its size, and set against HSE06's band edges", "program": "VASP 6.6.1, with our DFT code for the band edges and the permittivity, and pydefect 0.10.1 for the correction", "known_error": "Twenty-four acceptors' levels were 0.26 eV from measured ones on average, and mostly too deep; formation energies were 0.5 eV off for Schottky and Frenkel pairs, nearly all in halides, and a like calculation of neutral oxygen vacancies was 0.8 eV off."}, "notes": ["Charges from +3 to −1 were calculated, in a supercell of 48 atoms whose images lie 11.5 Å apart. There, at one mean-value k-point, away from Γ, VASP relaxed 21 defect structures with PBEsol, and then, with r²SCAN+rVV10, the best at each charge that the defect held. A relaxation stops, often at its first step in the second functional, once it is predicted to gain under 4 meV more in the first or 8 meV in the second, and that gain is counted. One that runs out of steps may have up to 50 meV left. The size correction (after Kumagai and Oba) uses a static permittivity of 13 to 93 by axis. Of two sites it is on the one that is lowest at a charge of −1, by 0.14 eV in PBEsol. Its other charges were started only there, and on another site its levels may differ.", "N₂ is taken as no richer than at 1000 K and 1 bar, and all else is at 0 K.", "The remaining notes are on the crystal's structure and ground state.", "The ground state's two gaps alone don't show whether spin–orbit coupling has inverted the bands.", "Without spin–orbit coupling, the gap in r²SCAN+rVV10 of a compound of Pb, Bi or Po can be far wider than the real one, as it is in PbTe and Bi₂Te₃.", "With spin–orbit coupling a gap in r²SCAN+rVV10 is usually too narrow, unless the bands are inverted, so it needn't be nearer the real one than the gap without."], "caution": "Some of these results are doubtful; see the notes after them.", "values": {"host_band_gap_eV": 1.03, "stable_charges": [1, 0, -1], "transition_levels": [{"charges": "+1/0", "above_valence_band_eV": 0.13, "below_conduction_band_eV": 0.9}, {"charges": "0/-1", "above_valence_band_eV": 0.41, "below_conduction_band_eV": 0.62}], "formation_energy_with_fermi_level_at_valence_band_top_eV": {"+3": 3.93, "+2": 3.71, "+1": 3.59, "0": 3.73, "-1": 4.13}, "formation_energy_with_fermi_level_in_mid_gap_eV": 3.62, "growth_for_these_energies": {"favours_the_defect": "most", "chemical_potentials_from_elements_at_0_K_eV": {"N": -1.03, "Se": 0.0}, "in_equilibrium_with": ["the phases into which the crystal would decompose, in its place", "N₂ gas at 1000 K and 1 bar", "elemental Se"]}, "unpaired_electrons": {"+1": 2, "0": 1, "-1": 0}, "capture_of_a_carrier": {"charge_before": 0, "captures": "electron", "zero_phonon_line_eV": 0.62, "relaxation_energy_eV": 0.53, "mean_phonon_energy_meV": 38, "huang_rhys_factor": null, "classical_barrier_to_nonradiative_capture_eV": 0.0, "emission_peak_if_radiative_eV": null, "emission_width_at_300_K_eV": null}}, "structure": {"cell": {"a": 11.213, "b": 4.103, "c": 8.035, "beta": 107.4}, "sites": [["Bi", "4i", 0.1013, 0, 0.3275], ["Se", "4i", 0.351, 0, 0.3911], ["Se", "4i", 0.3903, 0, 0.9299]], "relaxed_in": "r²SCAN+rVV10", "starting_structure": "a calculated one from the Alexandria database"}, "ground_state": {"method": "r²SCAN+rVV10", "program": "our DFT code", "energy_above_hull_meV_per_atom": 37, "magnetic_order": "none"}, "notes_on_the_results": {"notes": ["Aligned by the mean electrostatic potential, HSE06's valence-band top lies 0.18 eV below r²SCAN+rVV10's, and its conduction-band bottom 0.08 eV above r²SCAN+rVV10's, whose gap is 0.77 eV with the supercell's settings. These values leave out spin–orbit coupling, which narrows the ground state's gap by 0.50 eV. Unless it is said below, a deep level stays put while those edges move, so its depth changes by that edge's shift.", "At a charge of −1, it has 1 Se at 1.88 Å and 1 Bi at 2.29 Å, where Se had 1 Se at 2.38 Å, and lies 0.6 Å off the site. At a charge of 0, with one unpaired electron and 79% of the atoms' spin on one N and one Se, it has 1 Se at 1.79 Å, where Se had 1 Se at 2.38 Å, and lies 0.8 Å off the site. At a charge of +1, with two unpaired electrons and 76% of the atoms' spin on one N and one Se, it has 1 Se at 1.73 Å, where Se had 1 Se at 2.38 Å, and lies 0.9 Å off the site.", "At a charge of +3 it or the atoms near it can rearrange, but the best such structure that was found misses being stable by 0.34 eV where it comes nearest: it has 1 Se at 1.66 Å, where Se had 1 Se at 2.38 Å, and lies 0.5 Å off the site, and one Se atom has moved 1.8 Å off its site.", "These energies put the crystal 37 meV per atom above its competing phases of other formulas, so it is taken as level with them, which narrows the chemical potentials' range or fixes them.", "At a charge of 0 the defect can capture an electron from the conduction-band bottom, which frees 0.62 eV. The atoms then move, by 5.9 amu^½ Å in mass-weighted distance, and give 0.53 eV to phonons, so the emission peaks at 0.09 eV. Of that relaxation, 0.11 eV is the correction for the cell's size, mostly for the ions' polarisation beyond it. The motion and its forces are only those within the cell. By the forces that set off that motion, the phonons' mean energy is 38 meV, and so the Huang–Rhys factor is 14. That makes the band 0.33 eV wide at half its height in the cold, and 0.42 eV at 300 K. The two states' parabolas cross 0.00 eV up, which is the classical barrier to capture without light. Any error in HSE06's gap passes into these energies. Stiff modes rule the phonons' mean energy, and far softer ones the atoms' motion, so that Huang–Rhys factor can't be trusted. By these energies so much of what the capture frees goes to phonons that it would hardly give light, so its peak and width are only for information. In our tests in GaN, this method's emission peaks were 0.15 to 0.9 eV too low.", "At a charge of +2, where it isn't stable, the last carriers may be the band's own, which only so small a cell holds near the defect. The level (+1/0) lies inside r²SCAN's own valence band, and would leave the gap if it moved with that edge to HSE06's. Each charge's spin was chosen at a k-point that splits degenerate levels, and in PBEsol unless another came close there, so a higher one may be the true one. Only the nearest neighbours are listed, so longer bonds may be left out.", "The remaining notes are on the crystal's structure and ground state.", "The crystal's relaxation moved far from the starting structure.", "The crystal's relaxation began in space group P-1 with 6 atoms in the primitive cell, and ended within 0.03 Å of the higher symmetry of space group C2/m.", "Another structure of this formula, one from the Materials Project in space group C2/m too but with its atoms arranged differently, lies 22 meV per atom below the crystal."]}, "run_times": {"this_property": ["Our DFT code, r²SCAN single point, 2 runs (6 atoms): 9 s (64 k-points) and 16 s (216 k-points) on 4 vCPUs (AMD EPYC).", "Our DFT code, r²SCAN single point with band energies (6 atoms, 160 k-points, bands at 371 k-points): 13 s on 16 vCPUs (AMD EPYC).", "Our DFT code, r²SCAN single point with band energies, 4 runs (6 atoms, 160 k-points): from 15 s (bands at 45 k-points) to 19 s (bands at 15 k-points) on 4 vCPUs (AMD EPYC), summing to 71 s.", "Our DFT code, HSE06 single point with band energies (6 atoms, 105 k-points, bands at 8 k-points): 3.0 min on 16 vCPUs (AMD EPYC).", "Our DFT code, r²SCAN single point with band energies (6 atoms, 120 k-points, bands at 4 k-points): 11 s on 4 vCPUs (AMD EPYC).", "Our DFT code, r²SCAN DFPT Γ-point phonons, permittivity and Born charges with their ground state (6 atoms, 160 k-points, 972-point k-mesh for the density and further k-points of its own for the field's response): 88 s on 16 vCPUs (AMD EPYC).", "pydefect, finite-size charge corrections, 52 runs: 2 to 4 s each on 4 vCPUs, summing to 2.4 min.", "Its runs, timed or not, include those on the perfect crystal, and any on an element, but not those behind its hull of competing phases."]}}